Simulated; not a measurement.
{"formula": "FeCrF6", "space_group": "R-3", "property": "effective masses", "method": {"name": "r²SCAN+U without spin–orbit coupling or phonons, as the bare bands' conductivity masses, averaged over each edge's carriers at 300 K", "program": "The DFT code and BoltzTraP2 26.3.1"}, "notes": ["A carrier's mass is the harmonic mean over directions.", "The distance to the next band is the least at one k-point, among the states within 0.1 eV of the edge.", "A density-of-states mass is that of one band with both spins which would hold as many carriers.", "The moments are held in their order, which a real crystal may have lost at 300 K. Another order, even of nearly the same energy, can halve or double a heavy mass.", "These masses can depend strongly on the U, and with the same U two codes differed by a quarter in one of our tests. Real carriers in such a crystal may hop as small polarons, which are left out.", "Coordinates of k are in the reciprocal axes of the conventional cell.", "The remaining notes are on the crystal's structure and ground state.", "In our tests on five chlorides and bromides, the gap in r²SCAN with a U was up to 1.5 eV too narrow. We have tested no fluoride, whose gap may be several eV too narrow.", "r²SCAN+U can choose the wrong magnetic order, or give one to a crystal that really has none."], "caution": "Some of these results are doubtful; see the notes after them.", "values": {"electron_mass_mₑ": 4.6, "electron_masses_by_direction_mₑ": {"in the ab plane": 5.1, "along c": 4.0}, "electron_density_of_states_mass_mₑ": 9.9, "effective_density_of_conduction_states_at_300_K_per_cm3": 7.8e+20, "conduction_bottom_at": "near k = (0.27, −0.26, 0.49)", "distance_to_the_next_conduction_band_of_its_spin_eV": 0.0, "distance_to_the_conduction_bottom_of_the_other_spin_eV": 2.51, "hole_mass_mₑ": 12, "hole_masses_by_direction_mₑ": {"in the ab plane": 14, "along c": 9.9}, "hole_density_of_states_mass_mₑ": 18, "effective_density_of_valence_states_at_300_K_per_cm3": 1.9e+21, "valence_top_at": "near k = (0.45, −0.33, 1.2)", "distance_to_the_next_valence_band_of_its_spin_eV": 0.0, "distance_to_the_valence_top_of_the_other_spin_eV": 1.53}, "structure": {"cell": {"a": 5, "c": 13.369}, "sites": [["Fe", "3a", 0, 0, 0], ["Cr", "3b", 0, 0, 0.5], ["F", "18f", 0.0035, 0.3796, 0.2494]], "relaxed_in": "r²SCAN+U (U = 2.5 eV on Fe and 1 eV on Cr)", "starting_structure": "a calculated one from the Alexandria database"}, "ground_state": {"method": "r²SCAN+U", "program": "dft", "energy_above_hull_meV_per_atom": 3, "magnetic_order": "ferrimagnetic"}, "notes_on_the_results": {"notes": ["HSE06 puts the valence top at zone-boundary point k = (0, 0.5, 1), so the holes' masses may differ from these."], "on_the_method": {"known_error": "We have no test on magnets or on bands as narrow as its electrons' and holes', whose masses depend strongly on the functional and the U, and whose real carriers often hop as small polarons."}}, "run_times": {"this_property": ["r²SCAN+U single point with band energies, 4 runs (8 atoms, 432 k-points, spin-polarised): from 6 s (bands at 112 k-points) to 21 s (bands at 320 k-points) on 16 vCPUs (AMD EPYC), summing to 55 s.", "r²SCAN+U single point with band energies, 2 runs (8 atoms, 432 k-points, spin-polarised): 12 s (bands at 2 k-points) and 17 s (bands at 11 k-points) on 4 vCPUs (AMD EPYC).", "BoltzTraP2, band interpolation and Boltzmann transport (8 atoms, 6 bands, 373 irreducible k-points): 13 s on 4 vCPUs (AMD EPYC).", "Together these used 17 vCPU-minutes."]}}